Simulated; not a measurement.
{"layers_of": "PF3", "formula": "PF3", "series": "Only the coverage changes.", "face": "Mo₅Si₃(110)", "about": "Part of a network of reactions for the thermal atomic layer deposition of Mo5Si3 on itself. The slab was cut from the crystal at rev-vdW-DF2's lattice (a = 9.661, c = 4.905 Å), and is 6.8 Å thick, with its lowest 39% of atoms held and Si outermost. In rev-vdW-DF2 it had the lowest surface energy of 18 endings of 3 low-index faces that aren't polar, each in its smallest cell, at chemical potentials midway between those of the film's equilibria with its two neighbouring solids. In rev-vdW-DF2's tests of this slab with Cl, CO and an adatom, a finer k-mesh than the energies' moved an energy of adsorption by up to 0.01 eV (0.7%), a wider cell (where the site was the same) by 0.010 eV (0.5%), and more held layers by 0.11 eV (5.8%), where the percentages are of those energies' mean size.", "method": "Plane-wave PAW DFT in our DFT code. rev-vdW-DF2 made the structures and vibrations, from starts that learned potentials proposed, and r²SCAN+rVV10, optB88-vdW and RPBE are single points on those structures. optB88-vdW is close kin to rev-vdW-DF2, so their agreement shows little. RPBE has no dispersion, so it binds large fragments too weakly, to the slab and to each other. A star marks what is adsorbed. Energies are electronic, with no zero-point energy unless they say so. PET-MAD ran with D3 dispersion. The slab is Mo30Si24, with its lowest 21 atoms held, in a cell of 1.01 nm² by 22.5 Å, with a dipole correction. Its k-mesh is 2×2 shifted for structures and 3×3 for energies, which are extrapolated from a Gaussian smearing of 0.2 eV. Each energy had a search for lower electronic states. rev-vdW-DF2's also tested for a magnet, and the other methods have spin only where it found one. Each layer is the lowest that was found with every copy whole and touching the slab, and with no atom of the slab over about 1.8 Å from its site. It has to repeat with the cell, so an order that doesn't fit is missed. Copies may not come within bonding distance, of about 1.25 single bonds, except by metal, Si or B atoms, or as bare P. Nothing here tests a layer against breaking up, or against a compound of the film.", "known_errors": ["Against 9 binding energies of H, O and small molecules on Ru, Rh and Ir, derived from measurements, the mean absolute error was 0.33 eV (29% of the mean size) in rev-vdW-DF2, 0.49 (43%) in r²SCAN+rVV10, 0.33 (29%) in optB88-vdW and 0.29 (25%) in RPBE. In rev-vdW-DF2, all of them were too strong. RPBE's error is mostly that of NH₃ and two alkanes, which it binds too weakly or not at all. In rev-vdW-DF2, 7 differences between them of over 0.2 eV (0.61 on average) were 25% off, and 100% had the right sign. So rev-vdW-DF2 missed our pass mark (0.2 eV and 25%, with differences under 50% off and 85% right in sign). Trends between faces are barely tested. No measured case had a halogen, a precursor or a large ligand, or was on Mo or a compound.", "Against the 7 densest layers seen in vacuum on Ru and Rh, the mean absolute error was 0.10 of a layer (17% of the mean size) in rev-vdW-DF2, 0.14 (23%) in r²SCAN+rVV10, 0.10 (17%) in optB88-vdW and 0.08 (14%) in RPBE. Ours end where one more molecule binds by under 30 kT, partly at assumed temperatures, and Cl's and Br's were 56% and 31% too dense in rev-vdW-DF2, though slow sticking may limit the measured ones. Against 2 measured falls of binding with coverage on Ru, the mean absolute error was 0.18 eV (41% of the mean size) in rev-vdW-DF2, 0.15 (34%) in r²SCAN+rVV10, 0.18 (40%) in optB88-vdW and 0.07 (16%) in RPBE. So rev-vdW-DF2 met our pass mark (20% in the layers, and 0.2 eV and 50% in the falls). No measured case was of a large ligand, or on Mo or a compound.", "For 42 random fragments and faces, a search twice as long from another seed differed by 0.010 eV a copy on average over 216 counts (4% of their mean change with coverage), and 0.24 at worst, where no atom of the slab had moved by over 0.8 Å. Where one had, it was 0.037 eV a copy on average over 69 counts (11% of their mean change with coverage), and 0.23 at worst.", "In 54 random cases with no spin in the narrower cells, VASP's r²SCAN+rVV10 gave the changes in a copy's mean energy with coverage within 0.011 eV of this program's on average (2.4% of their mean size), and 0.05 eV at worst."], "search": "At each count the learned potential PET-MAD began 64 to 96 relaxations, of ordered and random arrangements and of changes to the lowest. Another learned potential also ranked the lowest, with short anneals. DFT relaxed up to 4 of each count, and a lower one may exist.", "reaction": "PF3(g) → PF3*", "how_to_read": "A further copy's energy is the mean for those added since the row before. Structures have z from the clean slab's highest atom. Only the last listed copy vibrates, with everything else still, and it needn't be a typical one.", "clean_face_in_rev-vdW-DF2": {"sides_Å": [[10.04, 0.0], [-0.74, 10.01]], "repeats_of_its_smallest_cell": 3, "work_function_eV": 4.92, "highest_atoms_Å": "Mo 1.76 9.10 -2.03; Mo 5.35 5.76 -2.03; Mo 8.95 2.43 -2.03; Mo 5.74 2.58 -2.03; Mo 8.59 9.25 -2.03; Mo 2.15 5.92 -2.03; Si 4.12 0.83 -0.90; Si 6.97 7.51 -0.90; Si 0.53 4.17 -0.90; Mo 3.24 3.49 -1.02; Mo 6.84 0.16 -1.02; Mo -0.35 6.83 -1.02; Mo 1.40 1.51 -1.02; Mo 4.26 8.19 -1.02; Mo 7.85 4.85 -1.02; Si 0.16 9.18 0.00; Si 3.75 5.84 0.00; Si 7.34 2.50 0.00; Si 1.95 7.51 0.00; Si 5.55 4.17 0.00; Si 9.14 0.83 0.00"}, "layers": [{"copies": 1, "per_nm²": 1.0, "each_further_copy_eV": {"rev-vdW-DF2": -1.23, "r²SCAN+rVV10": -1.5, "optB88-vdW": -1.23, "RPBE": -0.61, "range": "0.89 eV, 78% of their mean size (0.27 eV without RPBE)", "signs": "agree"}, "in_rev-vdW-DF2": {"copies_by_their_bonds": {"P to 1 Mo": 1}, "bonds_to_the_slab_Å": {"P–Mo": "2.35"}, "mean_bader_charge_e": -0.24, "work_function_eV": 5.08, "largest_move_of_a_slab_atom_Å": 0.25, "the_last_copy's_wavenumbers_cm-1": "20 45 58 184 188 197 343 357 482 783 794 803", "structure_Å": "F 1.51 3.88 2.16; P 2.74 3.12 1.50; F 2.40 1.68 2.07; F 3.80 3.49 2.62"}}, {"copies": 2, "per_nm²": 2.0, "each_further_copy_eV": {"rev-vdW-DF2": -1.23, "r²SCAN+rVV10": -1.52, "optB88-vdW": -1.25, "RPBE": -0.58, "range": "0.94 eV, 82% of their mean size (0.29 eV without RPBE)", "signs": "agree"}, "mean_of_all_copies_eV": {"rev-vdW-DF2": -1.23, "r²SCAN+rVV10": -1.51, "optB88-vdW": -1.24, "RPBE": -0.59}, "in_rev-vdW-DF2": {"copies_by_their_bonds": {"P to 1 Mo": 2}, "bonds_to_the_slab_Å": {"P–Mo": "2.35 to 2.36"}, "to_the_nearest_other_copy_Å": "3.15", "mean_bader_charge_e": -0.23, "work_function_eV": 5.2, "largest_move_of_a_slab_atom_Å": 0.26, "the_last_copy's_wavenumbers_cm-1": "19 49 58 185 194 198 339 358 482 788 791 802", "structure_Å": "F 5.92 10.73 2.61; P 5.77 9.62 1.50; F 6.72 8.54 2.17; F 4.40 9.03 2.04; F 1.40 2.93 2.12; P 2.86 3.00 1.52; F 3.41 1.64 2.13; F 3.45 3.95 2.64"}}, {"copies": 3, "per_nm²": 3.0, "each_further_copy_eV": {"rev-vdW-DF2": -1.22, "r²SCAN+rVV10": -1.54, "optB88-vdW": -1.23, "RPBE": -0.47, "range": "1.07 eV, 96% of their mean size (0.32 eV without RPBE)", "signs": "agree"}, "mean_of_all_copies_eV": {"rev-vdW-DF2": -1.23, "r²SCAN+rVV10": -1.52, "optB88-vdW": -1.24, "RPBE": -0.55}, "in_rev-vdW-DF2": {"copies_by_their_bonds": {"P to 1 Mo": 3}, "bonds_to_the_slab_Å": {"P–Mo": "2.35"}, "to_the_nearest_other_copy_Å": "3.05", "mean_bader_charge_e": -0.22, "work_function_eV": 5.26, "largest_move_of_a_slab_atom_Å": 0.24, "the_last_copy's_wavenumbers_cm-1": "44 55 62 183 188 196 346 355 480 786 795 802", "structure_Å": "F 1.53 3.98 2.14; P 2.71 3.14 1.49; F 2.27 1.73 2.06; F 3.79 3.44 2.61; F 10.24 6.78 2.62; P 9.16 6.48 1.49; F 7.98 7.32 2.14; F 8.72 5.06 2.06; F 4.38 10.65 2.14; P 5.56 9.82 1.49; F 6.64 10.12 2.61; F 5.12 8.40 2.06"}}, {"copies": 4, "per_nm²": 4.0, "each_further_copy_eV": {"rev-vdW-DF2": -0.16, "r²SCAN+rVV10": -0.36, "optB88-vdW": -0.22, "RPBE": 0.45, "range": "0.81 eV, 272% of their mean size (0.20 eV without RPBE)", "signs": "differ, but only by RPBE's"}, "mean_of_all_copies_eV": {"rev-vdW-DF2": -0.96, "r²SCAN+rVV10": -1.23, "optB88-vdW": -0.98, "RPBE": -0.3}, "in_rev-vdW-DF2": {"copies_by_their_bonds": {"P to 1 Mo": 3, "P to 2 Si": 1}, "bonds_to_the_slab_Å": {"P–Mo": "2.36 to 2.37", "P–Si": "2.39 to 2.51"}, "to_the_nearest_other_copy_Å": "2.72 to 2.89", "mean_bader_charge_e": -0.23, "work_function_eV": 5.47, "largest_move_of_a_slab_atom_Å": 0.27, "the_last_copy_is_bonded": "P to 2 Si", "the_last_copy's_wavenumbers_cm-1": "47 58 73 115 162 170 302 374 462 745 775 825", "structure_Å": "F 4.71 10.07 2.16; P 4.75 8.62 1.54; F 3.82 7.95 2.64; F 6.12 8.14 2.16; F 4.33 2.68 2.36; P 3.03 2.92 1.50; F 2.34 3.94 2.47; F 2.26 1.62 2.00; F 8.97 7.69 2.45; P 9.24 6.45 1.50; F 8.01 5.58 2.01; F 10.34 5.75 2.38; F 7.41 2.87 3.10; P 8.37 2.03 2.13; F 8.32 0.73 3.05; F 9.70 2.75 2.59"}}, {"copies": 5, "per_nm²": 5.0, "each_further_copy_eV": {"rev-vdW-DF2": 0.01, "r²SCAN+rVV10": -0.42, "optB88-vdW": -0.01, "RPBE": 1.19, "range": "1.61 eV, 395% of their mean size (0.43 eV without RPBE)", "signs": "differ, but only by RPBE's"}, "mean_of_all_copies_eV": {"rev-vdW-DF2": -0.77, "r²SCAN+rVV10": -1.07, "optB88-vdW": -0.79, "RPBE": 0.0}, "in_rev-vdW-DF2": {"copies_by_their_bonds": {"P to 2 Si": 2, "P to 1 Mo": 2, "P to 2 Mo": 1}, "bonds_to_the_slab_Å": {"P–Mo": "2.33 to 3.13", "P–Si": "2.47 to 2.57"}, "to_the_nearest_other_copy_Å": "2.50 to 2.66", "mean_bader_charge_e": -0.22, "work_function_eV": 5.51, "largest_move_of_a_slab_atom_Å": 0.2, "the_last_copy_is_bonded": "P to 1 Mo", "the_last_copy's_wavenumbers_cm-1": "66 87 123 180 186 194 360 363 479 795 807 811", "structure_Å": "F 2.63 3.69 2.52; P 3.01 2.69 1.35; F 4.23 1.99 2.07; F 1.96 1.56 1.76; F 6.08 6.47 2.42; P 4.88 5.49 2.21; F 5.24 4.36 3.26; F 3.84 6.22 3.18; F 9.27 1.14 3.22; P 8.74 2.19 2.15; F 7.83 2.97 3.20; F 9.95 3.21 2.14; F 5.69 10.73 2.56; P 5.80 9.62 1.42; F 6.94 8.80 2.15; F 4.56 8.78 1.94; F 9.34 7.59 2.51; P 9.56 6.41 1.49; F 8.44 5.45 2.08; F 10.79 5.75 2.23"}}, {"copies": 6, "per_nm²": 6.0, "each_further_copy_eV": {"rev-vdW-DF2": 1.7, "r²SCAN+rVV10": 1.21, "optB88-vdW": 1.6, "RPBE": 3.46, "range": "2.25 eV, 113% of their mean size (0.49 eV without RPBE)", "signs": "agree"}, "mean_of_all_copies_eV": {"rev-vdW-DF2": -0.36, "r²SCAN+rVV10": -0.69, "optB88-vdW": -0.39, "RPBE": 0.57}, "in_rev-vdW-DF2": {"copies_by_their_bonds": {"P to 1 Mo and 1 Si": 6}, "bonds_to_the_slab_Å": {"P–Mo": "2.38 to 2.39", "P–Si": "2.77"}, "to_the_nearest_other_copy_Å": "2.44", "mean_bader_charge_e": -0.2, "work_function_eV": 5.45, "largest_move_of_a_slab_atom_Å": 0.41, "structure_Å": "F -0.29 5.11 2.52; P 0.29 6.30 1.65; F 0.18 7.44 2.74; F 1.79 5.90 2.02; F 3.30 1.78 2.52; P 3.88 2.97 1.65; F 3.78 4.10 2.74; F 5.39 2.56 2.02; F 6.15 8.45 2.52; P 6.73 9.64 1.65; F 6.63 10.78 2.74; F 8.24 9.23 2.02; F 0.87 0.91 2.74; P 0.77 2.04 1.65; F -0.74 2.45 2.02; F 1.35 3.23 2.52; F 3.73 7.58 2.74; P 3.62 8.71 1.65; F 2.11 9.12 2.02; F 4.20 9.91 2.52; F 7.32 4.24 2.74; P 7.21 5.38 1.65; F 5.71 5.79 2.02; F 7.79 6.57 2.52"}}], "denser_layers": "With 7 copies PET-MAD's relaxations left no such layer: a copy rose out of contact with the slab (16 starts); a copy broke up (12 starts); two copies came within bonding distance (4 starts). DFT didn't try that count. Beyond 5 in the cell further copies are unbound against PF3(g) in every method, so those rows are forced packings. A real layer may saturate well before that.", "lower_structures": ["In rev-vdW-DF2, with 5 in the cell, a start in which a copy rose out of contact with the slab ended 0.20 eV a cell lower, so that layer is at best metastable.", "In rev-vdW-DF2, with 6 in the cell, a start in which a copy rose out of contact with the slab ended 1.99 eV a cell lower, so that layer is at best metastable."], "whether_the_methods_agree_on_further_copies": {"margin_eV": 0.05, "on_each_member's_sign": {"agree": 4, "disagree": 2}, "on_each_pair's_order": {"agree": 11, "disagree": 1, "too_close_to_tell": 3}}, "run_times": ["a search for a fragment's layers with the learned potential PET-MAD (90 atoms): 1,854 s on 16 vCPUs (AMD EPYC).", "anneals by molecular dynamics, and relaxations with a learned potential, and not DFT, 6 runs (58 to 78 atoms): 21 to 113 s each on one shared H100.", "relaxations with a learned potential, and not DFT, 6 runs (58 to 78 atoms): 1 to 2 s each on one shared H100.", "rev-vdW-DF2 relaxation of a slab in our DFT code, 26 runs (54 to 78 atoms): 20 to 258 s each on 16 vCPUs (AMD EPYC, Intel Xeon).", "rev-vdW-DF2 single point on a slab in our DFT code, with a search for lower electronic states, 8 runs (54 to 78 atoms): 14 to 625 s each on 16 vCPUs (AMD EPYC, Intel Xeon).", "r²SCAN+rVV10 single point on a slab in our DFT code, with a search for lower electronic states, 7 runs (54 to 78 atoms): 64 to 168 s each on 16 vCPUs (AMD EPYC, Intel Xeon).", "optB88-vdW single point on a slab in our DFT code, with a search for lower electronic states, 7 runs (54 to 78 atoms): 19 to 87 s each on 16 vCPUs (AMD EPYC, Intel Xeon).", "RPBE single point on a slab in our DFT code, with a search for lower electronic states, 7 runs (54 to 78 atoms): 16 to 51 s each on 16 vCPUs (AMD EPYC, Intel Xeon).", "rev-vdW-DF2 force constants of an adsorbate by finite differences in our DFT code, 6 runs (58 to 78 atoms): 174 to 381 s each on 16 vCPUs (AMD EPYC, Intel Xeon)."]}